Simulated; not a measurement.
{"formula": "Cu2GeS3", "space_group": "Cc", "property": "the elastic constants, and the bulk, shear and Young's moduli", "method": {"name": "small strains, starting from the crystal as relaxed in BLYP", "program": "our DFT code", "run_in": "BLYP", "as_run": ["Our DFT code strained the relaxed crystal, in BLYP."], "in_general": "The cell is strained slightly along each independent direction, its atoms are relaxed, and the elastic constants are read from the stresses, in the ground state's own method and magnetic order. The moduli are Hill's means for a dense polycrystal at 0 K. They say how a perfect crystal gives at first, and nothing of when it yields or breaks. Our DFT code, VASP or ABINIT gives the forces and stresses, and our own scripts fit the constants to them. Outside our DFT code they also relax the atoms, and they correct VASP's stress for its cutoff."}, "notes": ["Our DFT code strained the relaxed crystal, in BLYP."], "values": {"bulk_modulus_in_GPa": 58, "shear_modulus_in_GPa": 31, "Young's_modulus_in_GPa": 79}, "structure": {"cell": {"a": 6.643, "b": 11.572, "c": 6.697, "beta": 109.25}, "sites": [["Cu", "4a", 0, 0.0834, 0], ["Cu", "4a", 0.0087, 0.2496, 0.4987], ["Ge", "4a", 0.0204, 0.4121, 0.0167], ["S", "4a", 0.3813, 0.0838, 0.1299], ["S", "4a", 0.3843, 0.2482, 0.6275], ["S", "4a", 0.3861, 0.4153, 0.1262]], "relaxed_in": "BLYP", "starting_structure": "a calculated one from the Materials Project"}, "notes_on_the_results": {"notes": ["Elastic constants in GPa (atoms relaxed under strains of about 2%, x along a and y in the plane of a and b): C₁₁ = 111, C₁₂ = 36.2, C₁₃ = 29.5, C₂₂ = 110, C₂₃ = 31.2, C₃₃ = 109, C₄₄ = 25.7, C₅₅ = 26.3, C₆₆ = 36.1, C₁₅ = 10.3, C₂₅ = −10.4, C₃₅ = 0.4, C₄₆ = −9.4.", "A polycrystal, by Hill's mean: bulk modulus 58.1 GPa, shear modulus 31.1 GPa, Young's modulus 79.3 GPa, Poisson's ratio 0.27."]}, "run_times": {"this_calculation": ["Our DFT code, BLYP relaxation in a fixed cell for the elastic constants, 8 runs (12 atoms, 10×10×10 k-mesh): from 2.0 min to 4.3 min (both of those: 6 steps) on 16 vCPUs, summing to 26 min."]}}